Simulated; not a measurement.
{"title": "Selective deposition: Hf(OtBu)₄ [tetrakis(tert-butoxo)hafnium] on a layer of the inhibitor BuPO₃H₂ [butylphosphonic acid] on amorphous HfO₂ with 6.7 OH per nm²", "layer": {"each_molecule_binds_by": "BuPO₃H₂ + OH* → PC₄H₁₀O₃* + H₂O", "molecules_in_the_full_cell": 4, "molecules_per_nm2": 3.3, "note": "The layer is taken as given here, whether or not it would form and last at a process's temperature. Its groups differ in their H atoms, and by their shortest bonds the cell has 2 PC₄H₁₀O₃, 1 PC₄H₁₁O₃ and 1 PC₄H₉O₃."}, "notation": "A star marks what is bound to the surface, and an inhibitor's group is written as its formula in square brackets.", "series": [{"series": "Selective deposition: Hf(OtBu)₄ [tetrakis(tert-butoxo)hafnium] on a layer of BuPO₃H₂ [butylphosphonic acid] on each surface", "what_changes": "the surface"}, {"series": "Selective deposition: each precursor on a layer of BuPO₃H₂ [butylphosphonic acid] on amorphous HfO₂ with 6.7 OH per nm²", "what_changes": "the precursor"}, {"series": "Selective deposition: Hf(OtBu)₄ [tetrakis(tert-butoxo)hafnium] on a layer of each inhibitor on amorphous HfO₂ with 6.7 OH per nm²", "what_changes": "the inhibitor"}], "method": {"slab": "The slab was cut from a glass that the learned potential PET-MAD-S 1.6 quenched from the melt, and that r²SCAN+rVV10 relaxed to zero stress. Its lower part is held, and carries three split water molecules. That potential placed the water, and annealed the slab, and r²SCAN+rVV10 then chose among several forms. Learned potentials proposed the layer's packing. For this record DFT relaxed all but the 49 held atoms of the slab's 169 (Hf₂₈P₄C₁₆H₅₀O₇₁), in a periodic cell of 11.05 by 10.82 Å at 92° (1.19 nm²) that is 37.5 Å high. Those atoms and that height are the full layer's.", "dft": "Plane-wave PAW DFT, with a cutoff of 540 eV (around which the plane waves fade out), the Γ point alone, Gaussian smearing of 0.01 eV and a dipole correction. Each gas is one molecule in a box, at the same cutoff. Structures were converged on r²SCAN+rVV10's own forces, to 0.05 eV/Å, or at worst 0.1, unless a doubt says otherwise, by our optimiser, in which a learned potential only chooses the next point. Each energy is then a single point with a search for lower electronic states, magnetic ones included. The values in HSE06-D3(BJ), optB88-vdW, rev-vdW-DF2 and ωB97M-V are such single points on r²SCAN+rVV10's structures, and not those methods' own minima or saddles.", "search": "The structures were proposed by the potential PET-MAD (PET-MAD-S 1.6, learned from r²SCAN without spin), with D3(BJ) added. For binding, the whole precursor was dropped on the layer from up to 26 starts, and the lowest were briefly annealed with the layer. A reaction's own start counts as bound too, unless the potential's way in to it has a hump that would hinder it. A lower start behind such a hump is noted, or listed as a reaction if it binds by over 1.8 eV. Each search's energies count from the lowest, in DFT, of a few forms of the layer alone, among them any lower one that it had itself made. These reactions were searched, unless a note says otherwise: the sort that is fastest on the clean face and up to two others, at the roomiest places that the layer leaves, and the likeliest of a few sorts of attack on the inhibitor. For each, the precursor was lowered into the layer from up to 26 starts, held with its bonds half made, and annealed. The lowest structures were climbed to saddles, or scanned along those bonds. Where the top was low, the precursor was also drawn back out by stages, to look for a higher point on its way in. DFT then converged the best path's top and its products, but didn't follow the path between them. A saddle has a negative curvature in DFT along the reacting bonds, and may have soft unstable motions besides. Where none was reached, the top is a structure that springs held, without the springs' energy, which can lie above or below the true saddle. Where the way in has a top too, the values are for the one whose free energy at 500 K is estimated to be higher, and each rate takes whichever is higher by its own method and temperature. One search or more was repeated with springs that keep the face's reacting atoms or the attacked inhibitor in place, as its first path had strayed. That can also bar a real path, such as one that pulls an atom out of the face. A second learned potential also annealed some of the best structures, and its structure is used where DFT found that clearly lower. A lower pose or path, or another reaction altogether, may exist.", "states": "All of these are r²SCAN+rVV10's, unless a key names another method. An atom's number is its place in the cell, and a bonded neighbour is any atom within about 1.3 times the sum of the covalent radii, which at a saddle can be a mere contact. Energies count from the surface before the step, with any arriving gas far away. A slab's gap and edges are those of the whole thin slab at its k-points, surface states and underside included, so they aren't the material's own. The dipole is the whole cell's, and is positive where its positive end is on top. The room above a site is the mean distance to the inhibitors' nearest heavy atom from points 1.5, 3 and 4.5 Å above it, each counted up to 6 Å. Positions are those of the precursor and the atoms that hold it, with the vacuum along +z.", "rates": "Rates are by transition-state theory, from each named method's energies on r²SCAN+rVV10's structures, with a value for each temperature. The spread is the range of the methods' logarithms. rev-vdW-DF2 and optB88-vdW are close kin, so their agreement shows little. Gases are ideal, with their translation, rigid rotation, symmetry number and spin. Calculated vibrations are r²SCAN+rVV10's harmonic ones, of the whole molecule and of the surface's light atoms that it engages. A small imaginary one counts as real, and any under 50 cm⁻¹ is raised to that. Estimated vibrations come from a rule of ours, which turns a gas's rigid motions into soft vibrations and is fitted to calculated ones, so their prefactors are only typical ones. On 919 calculated states, most of them outside that fit, it misses the free energy's thermal part by 12% on average (about 13-fold in a rate at 280 °C), and by far more with bulky ligands, so it's shifted to match a like calculated state where there is one. For a bulky precursor that is bonded or reacting on an insulator's layer, that shift instead comes from fits of ours to how tightly its structure is held, made on about 4,000 calculated states. With each face left out in turn, they miss those states' thermal part by 5% on average (about threefold in a rate at 250 °C). They're less sure in the most crowded states, and at a top that is no saddle. Every site is taken to cover 0.2 nm², to match the calculated one, to ignore its neighbours and to trap each molecule that strikes it while it's empty. Desorption follows from that by detailed balance. “At once” marks a constant over kT/h, about 10¹³ s⁻¹, where this theory fails and no spread is given. A reaction's rate is how fast an unreacted site is converted for good, if that were its only reaction. A product can fall back until its by-product leaves, or until a further step uses it up, which is assumed to take a second. Only the time that a site spends unreacted is counted, so a rate can exceed that step's. The rate includes the wait for a molecule, so it can't exceed the collisions, and methods that all reach that limit may still differ on the barrier. Tunnelling, other conformers and a weakly bound molecule's free gliding are left out, so the spread isn't the whole error. These are single steps on an ideal face, and not rates of growth."}, "known_errors": ["This method's transition states missed our check against measurements: r²SCAN+rVV10 put 18 of 19, mostly of small molecules on silicon and metals, lower against the gas than experiments do, and was off by 0.38 eV on average (76% of their mean size, or 3.7 decades in a rate at 250 °C), and rev-vdW-DF2 by 0.30 eV (59%). A second check judged r²SCAN+rVV10's mean errors by pass marks that we fixed beforehand. Its measurements are mostly of small molecules, and its desorptions mostly of weakly bound ones, near 200 K. The 55 free-energy barriers to desorption from metals were 22% off, mostly too high, which passes, but is no better than guessing one value for all (rev-vdW-DF2 was 30% off, mostly too low, and misses). Without Au and Ag r²SCAN+rVV10's error is 32%, which would miss. The 31 on bare oxides and graphite were 18% off, which passes (rev-vdW-DF2 was 29% off, and misses). The 20 prefactors of desorption were 1.5 decades off, mostly too high, which only just passes, but is no better than guessing one value for all. The 16 free-energy barriers to a first reaction on metals were 26% off, mostly too low, which misses (rev-vdW-DF2 was 26% off, mostly too low, and misses). The 14 free-energy barriers to a layer's decomposition on metals were 51% off, mostly too high, which misses, and is no better than guessing one value for all (rev-vdW-DF2 was 50% off, and misses). The worst was four times too high, in a perfect layer that left its fragments no free site, and 3 more layers gave no value. The 10 chances that a precursor reacts at a collision were 4.2 decades off, too high in 8, which misses, and is no better than guessing one value for all (rev-vdW-DF2 was 4.0 decades off, too high in 8, and misses). About half of those references are our estimates from the dose that saturates a face, whereas the calculation is for its best site. The 12 chances that H₂ or CH₄ reacts at a collision with a metal were 1.6 decades off, too high in 12, which passes (rev-vdW-DF2 was 1.0 decades off, too high in 10, and passes). The 43 full layers' densities were 27% off, which misses. On metals the outcome was right for 42 of 43 molecules that react on heating, and 18 of 27 that leave whole, which misses. Another 5 of its slowest cases hadn't ended. No rate was checked for a precursor of Mo, Ru or Hf, on a native oxide, or for any precursor on a layer.", "The layer is one packing in a small periodic cell, on an ideal slab, and a missing molecule repeats in every cell. A real layer has a range of gaps, and boundaries and dirt, and can spread aside to make room. A co-reactant can also change it, as by hydrolysing a silane's remaining ligands. So these numbers don't say whether a real film grows. No barrier in a layer has been checked against a measurement.", "Forty cases on layers were searched again, from another seed and with twice the effort. In r²SCAN+rVV10, 76 bound states moved by 0.06 eV on average (5% of the binding), and three were lower by 0.2 to 0.9 eV. 126 reactions' tops moved by 0.15 eV (13% of their mean distance from the gas's level): 12 were lower by 0.2 to 1.3 eV, and 14 higher by 0.2 to 1.0. So the fastest rate at 250 °C moved over a hundredfold on 17 of 75 faces. Both searches share their potentials and their rules for sites, and can miss the same path.", "Outside the rates, energies are electronic ones, extrapolated to no smearing, with no zero-point, thermal or entropy terms and no spin–orbit coupling. They hold for this slab and coverage, and the slab's size wasn't varied for this case.", "These are calculated steps on ideal slabs, and no forecast of whether or where a film grows, even where the methods agree. A rule that we built on such steps called 22 of 50 published cases of selective deposition rightly (44%), where always saying “no selectivity” gets 25."], "doubts": ["This is one patch of 1.2 nm² of one glass, whose sites differ from each other and from other patches'."], "on_the_full_layer": {"the_layer_alone": {"room_above_the_roomiest_site_Å": 2.7, "gap_eV": {"r²SCAN+rVV10": 4.33, "HSE06-D3(BJ)": 5.45}, "band_edges_from_the_vacuum_eV": {"r²SCAN+rVV10": {"highest_filled": -5.91, "lowest_empty": -1.58}, "HSE06-D3(BJ)": {"highest_filled": -6.63, "lowest_empty": -1.18}}, "dipole_e_Å": 0.32}, "binding": {"doubts": ["Some of these results are doubtful; see the notes after them."], "value": {"quantity": "adsorption energy of the whole precursor, which is negative where it binds", "eV": {"r²SCAN+rVV10": -1.01, "HSE06-D3(BJ)": -1.01, "optB88-vdW": -1.4, "rev-vdW-DF2": -0.88, "ωB97M-V": -1.15}, "agreement": "The slab's 5 methods with dispersion agree on the sign, and span 0.52 eV, or 51% of r²SCAN+rVV10's value."}, "held_by": "no bond or hydrogen bond, going by distances", "shortest_distances_Å": {"its Hf to an inhibitor's H": 3.31}, "height_of_its_Hf_above_the_undisturbed_layer's_highest_heavy_atom_Å": 2.8, "bader_charge_of_the_bound_molecule_e": 0.02, "notes_on_the_results": {"doubts": ["The bound precursor comes within 2.5 Å of its periodic image, so its energy includes that contact."]}}, "reactions": [{"sort": "exchange of its OtBu with the face's O–H", "equation": "O–H* + Hf(OtBu)₄ → O–Hf(OtBu)₃* + tBuOH"}, {"sort": "an attack at the inhibitor's own O–H", "equation": "[C₄H₁₀O₃P]H* + Hf(OtBu)₄ → [C₄H₁₀O₃P]Hf(OtBu)₃* + tBuOH", "outcome": "DFT converged a saddle, which in the learned potential leads from the whole precursor to the products. On the way in between the inhibitors, the potential found no hump that lay above both its own top of the reaction and a level 1.1 eV under the gas.", "values": [{"quantity": "energy of the saddle, from the layer and the gas apart", "eV": {"r²SCAN+rVV10": 0.26, "HSE06-D3(BJ)": 0.37, "optB88-vdW": -0.04, "rev-vdW-DF2": 0.66, "ωB97M-V": 0.01}, "agreement": "The slab's 5 methods with dispersion disagree on the sign, and span 0.70 eV, or 269% of r²SCAN+rVV10's value."}, {"quantity": "barrier, from the bound precursor to the saddle", "eV": {"r²SCAN+rVV10": 1.27, "HSE06-D3(BJ)": 1.37, "optB88-vdW": 1.36, "rev-vdW-DF2": 1.54, "ωB97M-V": 1.15}, "agreement": "The slab's 5 methods with dispersion span 0.39 eV, or 31% of r²SCAN+rVV10's value."}, {"quantity": "reaction energy with all the products on the surface, from the layer and the gas apart", "eV": {"r²SCAN+rVV10": -0.02, "HSE06-D3(BJ)": 0.16, "optB88-vdW": -0.23, "rev-vdW-DF2": 0.53, "ωB97M-V": -0.41}, "agreement": "The slab's 5 methods with dispersion disagree on the sign, and span 0.94 eV."}, {"quantity": "reaction energy with its last product in the gas, from the layer and the gas apart", "eV": {"r²SCAN+rVV10": 0.42, "HSE06-D3(BJ)": 0.46, "optB88-vdW": 0.29, "rev-vdW-DF2": 0.74, "ωB97M-V": 0.22}, "agreement": "The slab's 5 methods with dispersion agree on the sign, and span 0.52 eV, or 124% of r²SCAN+rVV10's value."}], "states": [{"state": "the reaction's top", "energy_eV": 0.26, "lengths_Å": {"H169–O175": 1.06, "Hf170–O158": 2.86, "O158–H169": 1.4, "Hf170–O175": 2.14}, "height_of_its_Hf_above_the_undisturbed_layer's_highest_heavy_atom_Å": 0.7, "other_changes_among_the_surface's_own_bonds": "O122–H133 parted", "bonded_neighbours_Å": {"O158": "P156 1.53", "H169": "O175 1.06", "Hf170": "O217 1.90, O203 1.91, O189 1.91, O175 2.14", "O175": "H169 1.06, C172 1.46, Hf170 2.14"}, "bader_charges_e": {"O158": -1.53, "H169": 0.65, "Hf170": 2.65, "O175": -1.25}, "gap_eV": {"r²SCAN+rVV10": 4.22, "HSE06-D3(BJ)": 4.73}, "dipole_e_Å": 1.21}, {"state": "the products on the surface", "energy_eV": -0.02, "lengths_Å": {"H169–O175": 0.97, "Hf170–O158": 2.18, "O158–H169": 2.14, "Hf170–O175": 2.32}, "height_of_its_Hf_above_the_undisturbed_layer's_highest_heavy_atom_Å": 0.2, "other_changes_among_the_surface's_own_bonds": "O122–H133 parted", "bonded_neighbours_Å": {"O158": "P156 1.54, Hf170 2.18", "H169": "O175 0.97", "Hf170": "O189 1.92, O203 1.93, O217 1.93, O158 2.18, O175 2.32", "O175": "H169 0.97, C172 1.46, Hf170 2.32"}, "bader_charges_e": {"O158": -1.54, "H169": 0.61, "Hf170": 2.68, "O175": -1.19}, "gap_eV": {"r²SCAN+rVV10": 4.35, "HSE06-D3(BJ)": 5.34}, "dipole_e_Å": 0.82}, {"state": "the surface without what leaves", "energy_eV": 0.42, "lengths_Å": {"Hf170–O158": 2.06}, "height_of_its_Hf_above_the_undisturbed_layer's_highest_heavy_atom_Å": 0.0, "other_changes_among_the_surface's_own_bonds": "O122–H133 parted", "bonded_neighbours_Å": {"O158": "P156 1.56, Hf170 2.06", "Hf170": "O189 1.91, O217 1.91, O203 1.92, O158 2.06"}, "bader_charges_e": {"O158": -1.52, "Hf170": 2.65}, "gap_eV": {"r²SCAN+rVV10": 4.35, "HSE06-D3(BJ)": 4.97}, "dipole_e_Å": 1.04}], "positions_Å": {"the reaction's top": "P156 6.97 8.10 18.63; O158 6.85 7.26 19.91; H169 8.08 7.03 20.53; Hf170 7.05 7.40 22.76; C171 10.72 5.87 21.95; C172 10.11 7.07 21.26; C173 10.44 7.09 19.77; C174 10.57 8.33 21.96; O175 8.66 6.99 21.41; H176 10.45 4.93 21.47; H177 11.80 5.97 21.93; H178 10.40 5.84 23.00; H179 10.06 6.19 19.26; H180 11.52 7.13 19.62; H181 10.01 7.95 19.26; H182 10.07 9.20 21.55; H183 11.64 8.45 21.83; H184 10.34 8.27 23.02; C185 3.24 6.76 23.10; C186 3.89 8.10 23.39; C187 3.86 8.40 24.89; C188 3.20 9.22 22.63; O189 5.24 8.01 22.97; H190 3.78 5.96 23.61; H191 2.20 6.76 23.45; H192 3.26 6.57 22.03; H193 2.83 8.40 25.25; H194 4.42 7.65 25.44; H195 4.29 9.38 25.10; H196 3.69 10.18 22.81; H197 3.21 9.04 21.55; H198 2.16 9.31 22.96; C199 6.78 3.49 24.48; C200 7.28 4.89 24.78; C201 6.51 5.49 25.95; C202 8.78 4.86 25.06; O203 7.04 5.71 23.63; H204 6.98 2.82 25.32; H205 5.70 3.49 24.29; H206 7.28 3.09 23.59; H207 5.45 5.52 25.73; H208 6.86 6.51 26.14; H209 6.67 4.90 26.86; H210 8.99 4.31 25.97; H211 9.30 4.38 24.23; H212 9.16 5.88 25.17; C213 8.92 10.67 24.37; C214 8.32 9.43 25.01; C215 7.06 9.79 25.77; C216 9.33 8.76 25.94; O217 8.00 8.50 23.98; H218 9.17 11.41 25.13; H219 9.83 10.42 23.82; H220 8.21 11.12 23.67; H221 7.29 10.49 26.58; H222 6.59 8.90 26.20; H223 6.34 10.27 25.10; H224 9.65 9.46 26.72; H225 10.22 8.45 25.38; H226 8.90 7.89 26.42"}}], "not_searched": ["The clean face's reaction Hf(OtBu)₄ → Hf(OtBu)₃* + OtBu* wasn't searched here."], "rates": {"celsius": [150, 250, 350], "gas_pressure_Pa": 10, "log10_collisions_with_a_site_per_second": [4.1, 4.0, 4.0], "the_whole_molecule": {"vibrations": "estimated", "entropy_of_adsorption_J_per_mol_K_at_250_C_and_1_bar": -249, "desorption": {"log10_prefactor_per_second_at_250_C": 20.8, "arrhenius_activation_energy_eV_at_250_C": {"r²SCAN+rVV10": 0.89, "optB88-vdW": 1.29, "HSE06-D3(BJ)": 0.9, "ωB97M-V": 1.03}, "log10_rate_constant_per_second": {"r²SCAN+rVV10": [10.2, 12.2, "at once"], "rev-vdW-DF2": [11.7, "at once", "at once"], "optB88-vdW": [5.5, 8.4, 10.4], "HSE06-D3(BJ)": [10.1, 12.2, "at once"], "ωB97M-V": [8.5, 10.9, 12.4], "spread": [6.2, null, null]}}, "log10_share_of_sites_taken_if_it_did_not_react": {"r²SCAN+rVV10": [-6.1, -8.2, -9.6], "rev-vdW-DF2": [-7.6, -9.4, -10.6], "optB88-vdW": [-1.4, -4.4, -6.4], "HSE06-D3(BJ)": [-6.1, -8.2, -9.6], "ωB97M-V": [-4.4, -6.8, -8.5], "spread": [6.2, 5.0, 4.2]}}, "reactions": [{"equation": "O–H* + Hf(OtBu)₄ → O–Hf(OtBu)₃* + tBuOH"}, {"equation": "[C₄H₁₀O₃P]H* + Hf(OtBu)₄ → [C₄H₁₀O₃P]Hf(OtBu)₃* + tBuOH, where the inhibitor's group is in square brackets", "vibrations": "calculated and estimated", "over_its_transition_state_from_the_bound_molecule": {"log10_prefactor_per_second_at_250_C": 10.3, "arrhenius_activation_energy_eV_at_250_C": {"r²SCAN+rVV10": 1.32, "rev-vdW-DF2": 1.59, "optB88-vdW": 1.41, "HSE06-D3(BJ)": 1.43, "ωB97M-V": 1.21}, "log10_rate_constant_per_second": {"r²SCAN+rVV10": [-5.4, -2.4, -0.4], "rev-vdW-DF2": [-8.6, -5.0, -2.5], "optB88-vdW": [-6.5, -3.2, -1.1], "HSE06-D3(BJ)": [-6.7, -3.4, -1.2], "ωB97M-V": [-4.0, -1.3, 0.6], "spread": [4.6, 3.7, 3.1]}}, "log10_reverse_rate_constant_per_second": {"r²SCAN+rVV10": [10.5, 11.2, 11.7], "rev-vdW-DF2": [12.4, 12.8, 13.0], "optB88-vdW": [11.8, 12.2, 12.5], "HSE06-D3(BJ)": [11.5, 12.0, 12.3], "ωB97M-V": [9.0, 10.0, 10.6], "spread": [3.4, 2.8, 2.4]}, "desorption_of_its_by_product": "at once", "log10_chance_that_a_colliding_molecule_reacts_before_it_leaves": {"r²SCAN+rVV10": [-15.6, -14.6, -14.0], "rev-vdW-DF2": [-20.3, -18.4, -17.1], "optB88-vdW": [-11.9, -11.7, -11.5], "HSE06-D3(BJ)": [-16.8, -15.6, -14.8], "ωB97M-V": [-12.5, -12.2, -11.9], "spread": [8.4, 6.7, 5.6]}, "log10_rate_per_site_per_second_if_it_were_the_only_reaction": {"r²SCAN+rVV10": [-11.5, -10.6, -10.0], "rev-vdW-DF2": [-16.2, -14.4, -13.2], "optB88-vdW": [-7.9, -7.7, -7.5], "HSE06-D3(BJ)": [-12.7, -11.6, -10.8], "ωB97M-V": [-8.4, -8.1, -7.9], "spread": [8.3, 6.7, 5.7]}}]}}, "on_the_layer_with_one_molecule_missing": {"the_layer_alone": {"room_above_the_roomiest_site_Å": 3.7, "gap_eV": {"r²SCAN+rVV10": 4.31, "HSE06-D3(BJ)": 5.43}, "band_edges_from_the_vacuum_eV": {"r²SCAN+rVV10": {"highest_filled": -5.78, "lowest_empty": -1.47}, "HSE06-D3(BJ)": {"highest_filled": -6.5, "lowest_empty": -1.07}}, "dipole_e_Å": 0.4}, "binding": {"doubts": ["Some of these results are doubtful; see the notes after them."], "value": {"quantity": "adsorption energy of the whole precursor, which is negative where it binds", "eV": {"r²SCAN+rVV10": -1.27, "HSE06-D3(BJ)": -1.32, "optB88-vdW": -1.69, "rev-vdW-DF2": -1.07, "ωB97M-V": -1.49}, "agreement": "The slab's 5 methods with dispersion agree on the sign, and span 0.62 eV, or 49% of r²SCAN+rVV10's value."}, "held_by": "hydrogen bonding of its O to an inhibitor's H", "shortest_distances_Å": {"its O to an inhibitor's H": 1.83}, "height_of_its_Hf_above_the_undisturbed_layer's_highest_heavy_atom_Å": 0.3, "bader_charge_of_the_bound_molecule_e": 0.05, "notes_on_the_results": {"doubts": ["The bound precursor comes within 2.2 Å of its periodic image, so its energy includes that contact."]}}, "reactions": [{"sort": "exchange of its OtBu with the face's O–H", "equation": "O–H* + Hf(OtBu)₄ → O–Hf(OtBu)₃* + tBuOH"}, {"sort": "an attack at the inhibitor's own O–H", "equation": "[C₄H₉O₃P]H* + Hf(OtBu)₄ → [C₄H₉O₃P]Hf(OtBu)₃* + tBuOH", "outcome": "DFT converged a saddle, which in the learned potential leads from the whole precursor to the products. On the way in between the inhibitors, the potential found no hump that lay above both its own top of the reaction and a level 1.1 eV under the gas.", "doubts": ["Some of these results are doubtful; see the notes after them."], "values": [{"quantity": "energy of the saddle, from the layer and the gas apart", "eV": {"r²SCAN+rVV10": -0.48, "HSE06-D3(BJ)": -0.48, "optB88-vdW": -0.85, "rev-vdW-DF2": -0.18, "ωB97M-V": -0.71}, "agreement": "The slab's 5 methods with dispersion agree on the sign, and span 0.67 eV, or 140% of r²SCAN+rVV10's value."}, {"quantity": "barrier, from the bound precursor to the saddle", "eV": {"r²SCAN+rVV10": 0.79, "HSE06-D3(BJ)": 0.84, "optB88-vdW": 0.84, "rev-vdW-DF2": 0.89, "ωB97M-V": 0.78}, "agreement": "The slab's 5 methods with dispersion span 0.11 eV, or 14% of r²SCAN+rVV10's value."}, {"quantity": "reaction energy with all the products on the surface, from the layer and the gas apart", "eV": {"r²SCAN+rVV10": -1.15, "HSE06-D3(BJ)": -1.16, "optB88-vdW": -1.57, "rev-vdW-DF2": -0.84, "ωB97M-V": -1.44}, "agreement": "The slab's 5 methods with dispersion agree on the sign, and span 0.73 eV, or 63% of r²SCAN+rVV10's value."}, {"quantity": "reaction energy with its last product in the gas, from the layer and the gas apart", "eV": {"r²SCAN+rVV10": -0.34, "HSE06-D3(BJ)": -0.41, "optB88-vdW": -0.58, "rev-vdW-DF2": -0.1, "ωB97M-V": -0.55}, "agreement": "The slab's 5 methods with dispersion agree on the sign, and span 0.48 eV, or 141% of r²SCAN+rVV10's value."}], "states": [{"state": "the reaction's top", "energy_eV": -0.48, "lengths_Å": {"H153–O159": 1.08, "Hf154–O142": 2.83, "O142–H153": 1.37, "Hf154–O159": 2.09}, "height_of_its_Hf_above_the_undisturbed_layer's_highest_heavy_atom_Å": -0.5, "bonded_neighbours_Å": {"O142": "P140 1.55", "H153": "O159 1.08", "Hf154": "O201 1.90, O187 1.91, O173 1.92, O159 2.09", "O159": "H153 1.08, C156 1.46, Hf154 2.09"}, "bader_charges_e": {"O142": -1.53, "H153": 0.66, "Hf154": 2.65, "O159": -1.25}, "gap_eV": {"r²SCAN+rVV10": 4.25, "HSE06-D3(BJ)": 4.84}, "dipole_e_Å": 1.05}, {"state": "the products on the surface", "energy_eV": -1.15, "lengths_Å": {"H153–O159": 1.0, "Hf154–O142": 2.07, "O142–H153": 2.47, "Hf154–O159": 2.24}, "height_of_its_Hf_above_the_undisturbed_layer's_highest_heavy_atom_Å": -0.6, "bonded_neighbours_Å": {"O142": "P140 1.56, Hf154 2.07", "H153": "O159 1.00", "Hf154": "O173 1.93, O187 1.94, O201 1.95, O142 2.07, O159 2.24", "O159": "H153 1.00, C156 1.47, Hf154 2.24"}, "bader_charges_e": {"O142": -1.52, "H153": 0.64, "Hf154": 2.69, "O159": -1.22}, "gap_eV": {"r²SCAN+rVV10": 4.24, "HSE06-D3(BJ)": 5.36}, "dipole_e_Å": 0.25}, {"state": "the surface without what leaves", "energy_eV": -0.34, "lengths_Å": {"Hf154–O142": 2.02}, "height_of_its_Hf_above_the_undisturbed_layer's_highest_heavy_atom_Å": -1.3, "bonded_neighbours_Å": {"O142": "P140 1.58, Hf154 2.02", "Hf154": "O201 1.92, O187 1.93, O173 1.93, O142 2.02"}, "bader_charges_e": {"O142": -1.51, "Hf154": 2.63}, "gap_eV": {"r²SCAN+rVV10": 4.26, "HSE06-D3(BJ)": 5.37}, "dipole_e_Å": 0.69}], "positions_Å": {"the reaction's top": "P140 -0.29 3.54 17.78; O142 -0.84 2.57 18.86; H153 -2.02 2.39 19.52; Hf154 -0.75 2.10 21.65; C155 -4.33 3.59 20.17; C156 -3.91 2.22 20.68; C157 -4.55 1.07 19.93; C158 -4.16 2.10 22.17; O159 -2.47 2.13 20.47; H160 -5.41 3.70 20.18; H161 -3.89 4.36 20.80; H162 -4.00 3.74 19.14; H163 -4.20 0.12 20.34; H164 -4.29 1.11 18.87; H165 -5.63 1.11 20.01; H166 -3.89 1.11 22.53; H167 -5.22 2.27 22.38; H168 -3.59 2.84 22.72; C169 3.12 2.86 20.92; C170 2.44 1.88 21.87; C171 2.38 2.47 23.27; C172 3.13 0.53 21.91; O173 1.11 1.70 21.39; H174 2.53 3.77 20.87; H175 4.11 3.12 21.30; H176 3.22 2.44 19.92; H177 3.39 2.63 23.67; H178 1.87 3.43 23.26; H179 1.85 1.80 23.95; H180 2.65 -0.12 22.65; H181 3.10 0.03 20.94; H182 4.18 0.64 22.19; C183 -1.00 3.53 25.10; C184 -1.05 4.47 23.90; C185 -2.41 5.17 23.83; C186 0.06 5.51 23.96; O187 -0.88 3.69 22.71; H188 -1.14 4.09 26.03; H189 -1.79 2.79 25.02; H190 -0.04 3.02 25.14; H191 -3.23 4.45 23.86; H192 -2.49 5.77 22.93; H193 -2.53 5.83 24.69; H194 -0.11 6.20 24.79; H195 1.03 5.04 24.12; H196 0.10 6.08 23.03; C197 -0.28 -1.47 22.76; C198 -1.17 -0.52 23.55; C199 -0.57 -0.25 24.92; C200 -2.58 -1.09 23.68; O201 -1.27 0.71 22.85; H202 -0.16 -2.42 23.29; H203 -0.73 -1.69 21.78; H204 0.70 -1.02 22.59; H205 -0.50 -1.18 25.50; H206 -1.18 0.46 25.48; H207 0.44 0.16 24.82; H208 -2.56 -2.07 24.17; H209 -3.03 -1.21 22.70; H210 -3.21 -0.42 24.28"}, "notes_on_the_results": {"doubts": ["Bonds that the equation doesn't show have changed in the products on the surface (Hf62–O143 parted), and its energy includes that."]}}], "not_searched": ["The clean face's reaction Hf(OtBu)₄ → Hf(OtBu)₃* + OtBu* wasn't searched here."], "rates": {"celsius": [150, 250, 350], "gas_pressure_Pa": 10, "log10_collisions_with_a_site_per_second": [4.1, 4.0, 4.0], "the_whole_molecule": {"vibrations": "estimated", "entropy_of_adsorption_J_per_mol_K_at_250_C_and_1_bar": -249, "desorption": {"log10_prefactor_per_second_at_250_C": 20.8, "arrhenius_activation_energy_eV_at_250_C": {"r²SCAN+rVV10": 1.15, "rev-vdW-DF2": 0.96, "optB88-vdW": 1.58, "HSE06-D3(BJ)": 1.21, "ωB97M-V": 1.38}, "log10_rate_constant_per_second": {"r²SCAN+rVV10": [7.1, 9.7, 11.5], "rev-vdW-DF2": [9.4, 11.6, 13.1], "optB88-vdW": [2.0, 5.6, 8.0], "HSE06-D3(BJ)": [6.4, 9.2, 11.0], "ωB97M-V": [4.4, 7.6, 9.7], "spread": [7.4, 6.0, 5.1]}}, "log10_share_of_sites_taken_if_it_did_not_react": {"r²SCAN+rVV10": [-3.0, -5.7, -7.5], "rev-vdW-DF2": [-5.3, -7.6, -9.1], "optB88-vdW": [0.0, -1.6, -4.0], "HSE06-D3(BJ)": [-2.3, -5.2, -7.0], "ωB97M-V": [-0.5, -3.5, -5.7], "spread": [5.3, 6.0, 5.1]}}, "reactions": [{"equation": "O–H* + Hf(OtBu)₄ → O–Hf(OtBu)₃* + tBuOH"}, {"equation": "[C₄H₉O₃P]H* + Hf(OtBu)₄ → [C₄H₉O₃P]Hf(OtBu)₃* + tBuOH, where the inhibitor's group is in square brackets", "vibrations": "calculated and estimated", "over_its_transition_state_from_the_bound_molecule": {"log10_prefactor_per_second_at_250_C": 10.7, "arrhenius_activation_energy_eV_at_250_C": {"r²SCAN+rVV10": 0.75, "rev-vdW-DF2": 0.86, "optB88-vdW": 0.81, "HSE06-D3(BJ)": 0.81, "ωB97M-V": 0.75}, "log10_rate_constant_per_second": {"r²SCAN+rVV10": [1.7, 3.5, 4.6], "rev-vdW-DF2": [0.5, 2.4, 3.8], "optB88-vdW": [1.1, 2.9, 4.2], "HSE06-D3(BJ)": [1.1, 2.9, 4.2], "ωB97M-V": [1.8, 3.5, 4.6], "spread": [1.3, 1.1, 0.8]}}, "log10_reverse_rate_constant_per_second": {"r²SCAN+rVV10": [5.8, 7.2, 8.1], "rev-vdW-DF2": [5.9, 7.3, 8.2], "optB88-vdW": [5.2, 6.7, 7.8], "HSE06-D3(BJ)": [5.6, 7.1, 8.1], "ωB97M-V": [5.1, 6.6, 7.7], "spread": [0.8, 0.7, 0.5]}, "desorption_of_its_by_product": {"log10_prefactor_per_second_at_250_C": 18.1, "arrhenius_activation_energy_eV_at_250_C": {"r²SCAN+rVV10": 0.7, "rev-vdW-DF2": 0.62, "optB88-vdW": 0.88, "HSE06-D3(BJ)": 0.64, "ωB97M-V": 0.78}, "log10_rate_constant_per_second": {"r²SCAN+rVV10": [9.8, 11.4, 12.4], "rev-vdW-DF2": [10.7, 12.1, 13.1], "optB88-vdW": [7.6, 9.6, 11.0], "HSE06-D3(BJ)": [10.5, 12.0, 12.9], "ωB97M-V": [8.9, 10.6, 11.8], "spread": [3.1, 2.5, 2.1]}}, "log10_chance_that_a_colliding_molecule_reacts_before_it_leaves": {"r²SCAN+rVV10": [-5.3, -6.3, -6.9], "rev-vdW-DF2": [-8.9, -9.2, -9.3], "optB88-vdW": [-0.9, -2.7, -3.9], "HSE06-D3(BJ)": [-5.3, -6.3, -6.9], "ωB97M-V": [-2.6, -4.1, -5.0], "spread": [8.0, 6.5, 5.4]}, "log10_rate_per_site_per_second_if_it_were_the_only_reaction": {"r²SCAN+rVV10": [-1.3, -2.2, -2.9], "rev-vdW-DF2": [-4.9, -5.2, -5.3], "optB88-vdW": [1.1, 1.3, 0.1], "HSE06-D3(BJ)": [-1.3, -2.2, -2.9], "ωB97M-V": [1.3, -0.1, -1.1], "spread": [6.2, 6.5, 5.4]}}]}}, "run_times": ["annealing of the layer with the learned potential PET-MAD and D3(BJ), 2 runs (153 to 169 atoms): 1,025 to 1,207 s each on 16 vCPUs (AMD EPYC).", "search for the precursor's poses on the layer with the learned potential PET-MAD and D3(BJ), 2 runs (210 to 226 atoms): 1,431 to 1,567 s each on 16 vCPUs (AMD EPYC).", "search for the precursor's reaction in the layer with the learned potential PET-MAD and D3(BJ), 6 runs (210 to 226 atoms): 3,715 to 8,103 s each on 16 vCPUs (AMD EPYC, Intel Xeon).", "r²SCAN+rVV10 relaxation of a molecule in the DFT code, with the learned potential PET-MAD choosing the steps (57 atoms): 172 s on 16 vCPUs (AMD EPYC).", "r²SCAN+rVV10 single point of a molecule in the DFT code, with a search for lower electronic states (57 atoms): 72 s on 16 vCPUs (AMD EPYC).", "r²SCAN+rVV10 relaxation, with the learned potential PET-MAD choosing the steps, 19 runs (153 to 226 atoms): 43 to 742 s each on 16 vCPUs (AMD EPYC, Intel Xeon).", "anneals by molecular dynamics, and relaxations with a learned potential, and not DFT, 5 runs (210 to 226 atoms): 140 to 190 s each on one shared H100.", "r²SCAN+rVV10 single point, with a search for lower electronic states, 14 runs (153 to 226 atoms): 143 to 497 s each on 16 vCPUs (AMD EPYC, Intel Xeon).", "r²SCAN+rVV10 held relaxation, with the learned potential PET-MAD choosing the steps (226 atoms): 120 s on 16 vCPUs (AMD EPYC).", "r²SCAN+rVV10 search for a saddle in the DFT code, with the learned potential PET-MAD choosing the steps, 5 runs (210 to 226 atoms): 104 to 912 s each on 16 vCPUs (AMD EPYC, Intel Xeon).", "r²SCAN+rVV10 relaxation of a molecule in the DFT code, with the learned potential PET-MAD choosing the steps (15 atoms): 19 s on 8 vCPUs (AMD EPYC).", "r²SCAN+rVV10 single point of a molecule in the DFT code, with a search for lower electronic states (15 atoms): 23 s on 8 vCPUs (AMD EPYC).", "rev-vdW-DF2 single point, with a search for lower electronic states, 2 runs (153 to 169 atoms): 97 to 278 s each on 16 vCPUs (AMD EPYC, Intel Xeon).", "optB88-vdW single point, with a search for lower electronic states, 2 runs (153 to 169 atoms): 159 to 235 s each on 16 vCPUs (Intel Xeon).", "HSE06-D3(BJ) single point, with a search for lower electronic states (169 atoms): 1,124 s on 16 vCPUs (AMD EPYC).", "ωB97M-V single point, with a search for lower electronic states (169 atoms): 8,932 s on 16 vCPUs (Intel Xeon).", "rev-vdW-DF2 single point of a molecule in the DFT code, with a search for lower electronic states (57 atoms): 38 s on 16 vCPUs (AMD EPYC).", "optB88-vdW single point of a molecule in the DFT code, with a search for lower electronic states (57 atoms): 37 s on 16 vCPUs (AMD EPYC).", "HSE06-D3(BJ) single point of a molecule in the DFT code, with a search for lower electronic states (57 atoms): 13 s on one H200.", "ωB97M-V single point of a molecule in the DFT code, with a search for lower electronic states (57 atoms): 29 s on one H200.", "rev-vdW-DF2 single point of a molecule in the DFT code, with a search for lower electronic states (15 atoms): 16 s on 8 vCPUs (AMD EPYC).", "optB88-vdW single point of a molecule in the DFT code, with a search for lower electronic states (15 atoms): 22 s on 8 vCPUs (AMD EPYC).", "HSE06-D3(BJ) single point of a molecule in the DFT code, with a search for lower electronic states (15 atoms): 22 s on 8 vCPUs (AMD EPYC).", "ωB97M-V single point of a molecule in the DFT code, with a search for lower electronic states (15 atoms): 65 s on 8 vCPUs (AMD EPYC).", "rev-vdW-DF2 single points on 5 structures in the DFT code, with a search for lower electronic states (226 atoms): 749 s on 16 vCPUs (AMD EPYC).", "optB88-vdW single points on 5 structures in the DFT code, with a search for lower electronic states (226 atoms): 880 s on 16 vCPUs (AMD EPYC).", "HSE06-D3(BJ) single points on 5 structures in the DFT code, with a search for lower electronic states (226 atoms): 7,496 s on 16 vCPUs (Intel Xeon).", "a run of the DFT code that needed more memory (226 atoms): 809 s on 16 vCPUs (AMD EPYC).", "ωB97M-V single points on 5 structures in the DFT code, with a search for lower electronic states (226 atoms): 18,380 s on 32 vCPUs (Intel Xeon).", "r²SCAN+rVV10 force constants by finite differences in the DFT code, 20 runs (57 to 226 atoms): 183 to 5,956 s each on 16 vCPUs (AMD EPYC, Intel Xeon).", "HSE06-D3(BJ) single point, with a search for lower electronic states (153 atoms): 27 s on one H200.", "ωB97M-V single point, with a search for lower electronic states (153 atoms): 69 s on one H200.", "rev-vdW-DF2 single points on 7 structures in the DFT code, with a search for lower electronic states (210 atoms): 595 s on 16 vCPUs (AMD EPYC).", "optB88-vdW single points on 7 structures in the DFT code, with a search for lower electronic states (210 atoms): 743 s on 16 vCPUs (Intel Xeon).", "HSE06-D3(BJ) single points on 7 structures in the DFT code, with a search for lower electronic states (210 atoms): 5,583 s on 16 vCPUs (AMD EPYC).", "ωB97M-V single points on 7 structures in the DFT code, with a search for lower electronic states (210 atoms): 30,418 s on 16 vCPUs (Intel Xeon)."]}